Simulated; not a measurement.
{"material": "Al(001) on TiO₂(110) (rutile structure)", "family": "metal films on ceramics with which they would react", "design": {"metal": "Al(001)", "substrate": "TiO2(110)"}, "interface": "Al(001) on TiO₂(110) (rutile structure)", "metal_structure": "fcc", "model": "A clean film on a clean face, at 0 K. It is strained to a common cell with at least six of its atoms to a layer, and never to a smaller one or a multiple of that, even where the two lattices match, so it usually meets the face at many different sites. The work of adhesion is the work to part them, or twice the metal's surface energy if that is less. The contact angle follows from it by the Young–Dupré equation.", "method": "r²SCAN+rVV10 with PAW, in the DFT code. The film was then moved to slabs of six and of seven layers, relaxed beforehand in the face's smallest cell. The work to part is the mean on those two, and the DFT structure and the distances are on seven layers. The ceramic's surface energy is the mean for slabs of six and of seven layers, which give 0.87 and 0.96 J/m², by r²SCAN+rVV10, with its own PAW datasets and a smooth cutoff centred on 540 eV. Those two had every atom free, 0.05 eV of smearing and a dipole correction. Each material's crystal, the ceramic's surface energy, the metal's and an insulator's band edges were calculated once beforehand, and aren't among this design's timed runs. The crystals and edges are from the DFT code, and a surface energy whose method isn't given above is from the DFT code.", "check_against_measurements": {"summary": "This method failed its check. On 45 pairs that would react, changes in the work of adhesion were 1.3 J/m² from those of liquid drops, mostly read at second hand, where 0.45 was allowed and predicting none gives 0.94. Under half of the large changes had the right sign. The drops' works were divided by 0.78, for temperature. A real drop lies on the products of its reaction, while this film lies on the unreacted crystal. The angle was not scored, and the height and any barrier are unchecked.", "properties": {}}, "warnings": ["There is no Hubbard U, and no spin unless the metal is a magnet, so electrons that pass to the oxide's cations are poorly described."], "caution": "Some of these results are doubtful; see the notes after them.", "work_of_adhesion_J_per_m2": 1.34, "work_to_part_J_per_m2": 1.34, "work_to_part_before_sides_relax_J_per_m2": null, "work_to_part_by_PET_MAD_J_per_m2": null, "given_back_as_sides_relax_J_per_m2": null, "contact_angle_degrees": 83, "metal_surface_energy_J_per_m2": 1.2, "ceramic_surface_energy_mean_of_both_faces_J_per_m2": 0.91, "first_layer_above_highest_ceramic_atom_angstrom": 1.39, "first_layer_to_nearest_ceramic_atom": {"Al–O": {"least_angstrom": 1.76, "mean_angstrom": 2.32, "film_atoms": 12, "film_atoms_near_the_least": 7, "near_means_within_angstrom": 0.35}, "Al–Ti": {"least_angstrom": 3.33, "mean_angstrom": 3.37, "film_atoms": 12, "film_atoms_near_the_least": 12, "near_means_within_angstrom": 0.35}}, "in_the_top_angstrom_of_a_cell_of_the_bare_face": "1 O", "area_angstrom2": 95.7, "film_principal_strains": [0.0524, -0.0481], "angle_as_laid_between_film_shortest_in_plane_bond_and_face_shortest_repeat_degrees": 23.7, "k_mesh": [4, 2, 1], "electron_barrier_with_HSE06_edges_eV": null, "ceramic_HSE06_gap_on_its_mesh_eV": 3.39, "barrier_range_over_the_middle_atoms_eV": null, "barrier_definition": "The bulk's HSE06 conduction edge, lined up on the electrostatic potential at the slab's middle atoms, less the slab's r²SCAN+rVV10 Fermi level. The range is the span of those atoms' line-ups. That span is between single sites of a thin, relaxed slab, and isn't the mean's error. In 173 test designs the innermost atoms alone moved the mean by at most about 0.25 eV.", "bulk_HSE06_and_r2SCAN_edges_seconds_on_16_CPUs": 7, "structure_relaxed_by_PET_MAD": {"cell_angstrom": [[-6.482, 0.0, 0.0], [0.0, -14.759, 0.0], [0.0, 0.0, 27.849]], "elements": ["O", "O", "O", "O", "O", "Ti", "Ti", "Ti", "Ti", "Ti", "Ti", "Ti", "Ti", "Ti", "Ti", "O", "O", "O", "O", "O", "O", "O", "O", "O", "O", "O", "O", "O", "O", "O", "O", "O", "O", "O", "O", "Ti", "Ti", "Ti", "Ti", "Ti", "Ti", "Ti", "Ti", "Ti", "Ti", "O", "O", "O", "O", "O", "O", "O", "O", "O", "O", "O", "O", "O", "O", "O", "O", "O", "O", "O", "O", "Ti", "Ti", "Ti", "Ti", "Ti", "Ti", "Ti", "Ti", "Ti", "Ti", "O", "O", "O", "O", "O", "O", "O", "O", "O", "O", "O", "O", "O", "O", "O", "Al", "Al", "Al", "Al", "Al", "Al", "Al", "Al", "Al", "Al", "Al", "Al", "Al", "Al", "Al", "Al", "Al", "Al", "Al", "Al", "Al", "Al", "Al", "Al", "Al", "Al", "Al", "Al", "Al", "Al", "Al", "Al", "Al", "Al", "Al", "Al", "Al", "Al", "Al", "Al", "Al", "Al", "Al", "Al", "Al", "Al", "Al", "Al"], "positions_angstrom": [[-3.239, -11.798, 5.5], [-3.239, -8.846, 5.5], [-3.239, -5.894, 5.5], [-3.239, -2.942, 5.5], [-3.239, -14.75, 5.5], [-6.48, -11.805, 6.844], [-6.48, -8.854, 6.844], [-6.48, -5.902, 6.844], [-6.48, -2.95, 6.844], [-6.48, -14.757, 6.844], [-3.239, -10.316, 6.58], [-3.239, -7.364, 6.58], [-3.239, -4.412, 6.58], [-3.239, -1.46, 6.58], [-3.239, -13.268, 6.58], [-5.279, -10.324, 6.556], [-5.279, -7.372, 6.556], [-5.279, -4.42, 6.556], [-5.279, -1.468, 6.556], [-5.279, -13.275, 6.556], [-1.199, -10.323, 6.554], [-1.199, -7.371, 6.554], [-1.199, -4.42, 6.554], [-1.199, -1.468, 6.554], [-1.199, -13.275, 6.554], [-3.239, -11.806, 8.021], [-3.239, -8.854, 8.021], [-3.239, -5.902, 8.021], [-3.239, -2.95, 8.021], [-3.239, -14.758, 8.021], [-6.482, -11.806, 8.69], [-6.482, -8.854, 8.69], [-6.482, -5.902, 8.69], [-6.482, -2.95, 8.69], [-6.482, -14.758, 8.69], [-3.241, -11.807, 9.963], [-3.241, -8.856, 9.963], [-3.241, -5.904, 9.963], [-3.241, -2.952, 9.963], [-3.241, 0.0, 9.963], [0.0, -10.331, 9.963], [0.0, -7.38, 9.963], [0.0, -4.428, 9.963], [0.0, -1.476, 9.963], [0.0, -13.283, 9.963], [-1.972, -10.331, 9.963], [-1.972, -7.38, 9.963], [-1.972, -4.428, 9.963], [-1.972, -1.476, 9.963], [-1.972, -13.283, 9.963], [-4.509, -10.331, 9.963], [-4.509, -7.38, 9.963], [-4.509, -4.428, 9.963], [-4.509, -1.476, 9.963], [-4.509, -13.283, 9.963], [-6.487, -11.809, 11.291], [-6.48, -8.858, 11.29], [-6.479, -5.901, 11.292], [-6.491, -2.965, 11.291], [-6.48, -14.752, 11.284], [-3.237, -11.811, 12.106], [-3.242, -8.856, 12.067], [-3.24, -5.895, 12.106], [-3.233, -2.967, 12.06], [-3.232, 0.013, 12.06], [-6.502, -11.812, 13.136], [-6.483, -8.862, 13.148], [-6.454, -5.916, 13.136], [-6.498, -2.952, 13.147], [-6.463, -14.771, 13.14], [-3.265, -10.308, 13.278], [-3.214, -7.399, 13.278], [-3.256, -4.374, 13.256], [-3.237, -1.472, 13.336], [-3.227, -13.332, 13.255], [-5.23, -10.345, 13.413], [-5.206, -7.376, 13.416], [-5.216, -4.434, 13.432], [-5.228, -1.493, 13.373], [-5.215, -13.267, 13.412], [-1.275, -10.346, 13.426], [-1.254, -7.38, 13.396], [-1.262, -4.466, 13.48], [-1.254, -1.472, 13.39], [-1.263, -13.287, 13.439], [-3.276, -11.804, 14.808], [-3.239, -8.849, 14.633], [-3.185, -5.887, 14.807], [-3.205, -2.923, 14.648], [-3.296, -14.783, 14.65], [-6.963, -13.623, 16.247], [-4.656, -12.226, 16.044], [-8.488, -11.423, 16.163], [-6.516, -16.201, 16.29], [-10.377, -14.897, 16.342], [-8.237, -20.128, 15.958], [-5.86, -18.732, 16.313], [-9.118, -17.507, 16.347], [-6.792, -22.292, 16.324], [-4.406, -20.979, 16.206], [-6.136, -24.824, 16.349], [-9.722, -23.593, 16.41], [-9.415, -13.115, 18.216], [-6.702, -11.891, 18.398], [-4.024, -10.671, 18.272], [-8.373, -15.557, 18.236], [-5.674, -14.379, 18.453], [-10.011, -19.285, 18.237], [-7.304, -18.026, 18.44], [-4.615, -16.846, 18.225], [-8.912, -21.722, 18.24], [-6.254, -20.507, 18.402], [-7.836, -24.19, 18.348], [-5.122, -22.965, 18.35], [-7.559, -13.733, 20.354], [-4.858, -12.503, 20.354], [-8.639, -11.273, 20.354], [-6.478, -16.193, 20.354], [-10.26, -14.963, 20.354], [-8.099, -19.883, 20.354], [-5.398, -18.653, 20.354], [-9.179, -17.423, 20.354], [-7.019, -22.343, 20.354], [-4.318, -21.113, 20.354], [-5.938, -24.803, 20.354], [-9.719, -23.573, 20.354], [-9.449, -13.118, 22.349], [-6.748, -11.888, 22.349], [-4.048, -10.658, 22.349], [-8.369, -15.578, 22.349], [-5.668, -14.348, 22.349], [-9.989, -19.268, 22.349], [-7.289, -18.038, 22.349], [-4.588, -16.808, 22.349], [-8.909, -21.728, 22.349], [-6.208, -20.498, 22.349], [-7.829, -24.188, 22.349], [-5.128, -22.958, 22.349]]}, "structure_relaxed_by_DFT": {"cell_angstrom": [[-6.482, 0.0, 0.0], [0.0, -14.759, 0.0], [0.0, 0.0, 40.83]], "elements": ["O", "O", "O", "O", "O", "Ti", "Ti", "Ti", "Ti", "Ti", "Ti", "Ti", "Ti", "Ti", "Ti", "O", "O", "O", "O", "O", "O", "O", "O", "O", "O", "O", "O", "O", "O", "O", "O", "O", "O", "O", "O", "Ti", "Ti", "Ti", "Ti", "Ti", "Ti", "Ti", "Ti", "Ti", "Ti", "O", "O", "O", "O", "O", "O", "O", "O", "O", "O", "O", "O", "O", "O", "O", "O", "O", "O", "O", "O", "Ti", "Ti", "Ti", "Ti", "Ti", "Ti", "Ti", "Ti", "Ti", "Ti", "O", "O", "O", "O", "O", "O", "O", "O", "O", "O", "O", "O", "O", "O", "O", "O", "O", "O", "O", "O", "Ti", "Ti", "Ti", "Ti", "Ti", "Ti", "Ti", "Ti", "Ti", "Ti", "O", "O", "O", "O", "O", "O", "O", "O", "O", "O", "O", "O", "O", "O", "O", "O", "O", "O", "O", "O", "Ti", "Ti", "Ti", "Ti", "Ti", "Ti", "Ti", "Ti", "Ti", "Ti", "O", "O", "O", "O", "O", "O", "O", "O", "O", "O", "O", "O", "O", "O", "O", "O", "O", "O", "O", "O", "Ti", "Ti", "Ti", "Ti", "Ti", "Ti", "Ti", "Ti", "Ti", "Ti", "O", "O", "O", "O", "O", "O", "O", "O", "O", "O", "O", "O", "O", "O", "O", "O", "O", "O", "O", "O", "Ti", "Ti", "Ti", "Ti", "Ti", "Ti", "Ti", "Ti", "Ti", "Ti", "O", "O", "O", "O", "O", "O", "O", "O", "O", "O", "O", "O", "O", "O", "O", "Al", "Al", "Al", "Al", "Al", "Al", "Al", "Al", "Al", "Al", "Al", "Al", "Al", "Al", "Al", "Al", "Al", "Al", "Al", "Al", "Al", "Al", "Al", "Al", "Al", "Al", "Al", "Al", "Al", "Al", "Al", "Al", "Al", "Al", "Al", "Al", "Al", "Al", "Al", "Al", "Al", "Al", "Al", "Al", "Al", "Al", "Al", "Al"], "positions_angstrom": [[-3.254, -11.793, 5.444], [-3.254, -8.842, 5.444], [-3.254, -5.89, 5.444], [-3.254, -2.938, 5.444], [-3.254, 0.014, 5.444], [-0.015, -11.795, 6.955], [-0.015, -8.843, 6.955], [-0.015, -5.891, 6.955], [-0.015, -2.939, 6.955], [-0.015, 0.013, 6.955], [-3.256, -10.317, 6.505], [-3.256, -7.366, 6.505], [-3.256, -4.414, 6.505], [-3.256, -1.462, 6.505], [-3.256, 1.49, 6.505], [-5.275, -10.318, 6.613], [-5.275, -7.366, 6.613], [-5.275, -4.414, 6.613], [-5.275, -1.462, 6.613], [-5.275, 1.49, 6.613], [-1.236, -10.317, 6.613], [-1.236, -7.366, 6.613], [-1.236, -4.414, 6.613], [-1.236, -1.462, 6.613], [-1.236, 1.49, 6.613], [-3.256, -11.794, 7.994], [-3.255, -8.842, 7.993], [-3.256, -5.89, 7.994], [-3.255, -2.938, 7.994], [-3.256, 0.014, 7.994], [-0.009, -11.785, 21.815], [-0.01, -8.84, 21.818], [-0.012, -5.896, 21.815], [-0.011, -2.93, 21.815], [-0.01, 0.009, 21.815], [-3.251, -11.792, 22.985], [-3.251, -8.84, 22.969], [-3.252, -5.887, 22.985], [-3.255, -2.936, 22.984], [-3.248, 0.015, 22.984], [-0.011, -10.31, 23.012], [-0.01, -7.37, 23.012], [-0.013, -4.408, 22.991], [-0.011, -1.46, 23.023], [-0.008, 1.487, 22.991], [-1.977, -10.315, 23.129], [-1.977, -7.364, 23.133], [-1.977, -4.416, 23.122], [-1.976, -1.461, 23.126], [-1.975, 1.495, 23.118], [-4.526, -10.317, 23.134], [-4.526, -7.364, 23.13], [-4.527, -4.416, 23.118], [-4.526, -1.459, 23.127], [-4.525, 1.496, 23.123], [-0.018, -11.797, 24.385], [-0.01, -8.84, 24.402], [-0.002, -5.882, 24.384], [-0.013, -2.952, 24.39], [-0.005, 0.031, 24.39], [-3.242, -11.801, 25.2], [-3.25, -8.84, 25.152], [-3.257, -5.877, 25.2], [-3.259, -2.949, 25.14], [-3.241, 0.028, 25.139], [-0.027, -11.789, 26.181], [-0.01, -8.84, 26.225], [0.011, -5.891, 26.18], [-0.034, -2.931, 26.205], [0.017, 0.012, 26.206], [-3.272, -10.293, 26.326], [-3.228, -7.387, 26.325], [-3.266, -4.361, 26.312], [-3.25, -1.461, 26.371], [-3.233, 1.44, 26.311], [-5.234, -10.327, 26.472], [-5.217, -7.351, 26.492], [-5.228, -4.411, 26.522], [-5.234, -1.474, 26.435], [-5.222, 1.521, 26.506], [-1.282, -10.328, 26.494], [-1.265, -7.352, 26.471], [-1.276, -4.442, 26.507], [-1.264, -1.446, 26.434], [-1.271, 1.491, 26.521], [-3.292, -11.793, 27.915], [-3.249, -8.838, 27.705], [-3.204, -5.882, 27.914], [-3.193, -2.899, 27.718], [-3.302, -0.018, 27.716], [3.229, -11.794, 18.562], [3.229, -8.841, 18.56], [3.229, -5.888, 18.562], [3.229, -2.938, 18.56], [3.229, 0.016, 18.56], [-0.011, -11.792, 19.772], [-0.012, -8.84, 19.768], [-0.012, -5.89, 19.772], [-0.012, -2.936, 19.769], [-0.012, 0.014, 19.769], [3.229, -10.322, 19.739], [3.229, -7.364, 19.739], [3.229, -4.412, 19.749], [3.229, -1.464, 19.745], [3.229, 1.485, 19.749], [1.257, -10.315, 19.832], [1.257, -7.365, 19.832], [1.257, -4.413, 19.835], [1.257, -1.461, 19.83], [1.257, 1.491, 19.834], [-1.281, -10.316, 19.833], [-1.281, -7.366, 19.832], [-1.28, -4.413, 19.835], [-1.28, -1.461, 19.831], [-1.28, 1.492, 19.836], [3.229, -11.789, 21.125], [3.229, -8.84, 21.12], [3.23, -5.891, 21.125], [3.229, -2.936, 21.12], [3.23, 0.016, 21.12], [6.469, -11.793, 15.288], [6.469, -8.841, 15.288], [6.469, -5.889, 15.288], [6.469, -2.937, 15.288], [6.469, 0.014, 15.288], [3.228, -11.793, 16.428], [3.228, -8.841, 16.428], [3.228, -5.889, 16.428], [3.228, -2.938, 16.43], [3.228, 0.015, 16.43], [6.469, -10.318, 16.569], [6.469, -7.365, 16.569], [6.469, -4.414, 16.57], [6.469, -1.462, 16.569], [6.469, 1.491, 16.57], [4.499, -10.317, 16.559], [4.499, -7.365, 16.559], [4.499, -4.413, 16.559], [4.5, -1.461, 16.56], [4.499, 1.491, 16.559], [1.958, -10.317, 16.56], [1.957, -7.365, 16.56], [1.958, -4.413, 16.56], [1.957, -1.461, 16.56], [1.958, 1.491, 16.56], [6.47, -11.793, 17.847], [6.47, -8.841, 17.847], [6.469, -5.889, 17.847], [6.47, -2.938, 17.847], [6.469, 0.016, 17.847], [9.709, -11.794, 12.006], [9.709, -8.842, 12.005], [9.709, -5.89, 12.006], [9.709, -2.939, 12.006], [9.709, 0.014, 12.006], [6.468, -11.793, 13.369], [6.468, -8.841, 13.369], [6.468, -5.89, 13.369], [6.468, -2.938, 13.369], [6.468, 0.014, 13.369], [9.709, -10.321, 13.18], [9.709, -7.369, 13.179], [9.709, -4.416, 13.18], [9.709, -1.465, 13.181], [9.709, 1.486, 13.18], [7.732, -10.317, 13.291], [7.732, -7.366, 13.291], [7.732, -4.414, 13.292], [7.732, -1.462, 13.291], [7.732, 1.49, 13.292], [5.204, -10.317, 13.291], [5.204, -7.366, 13.291], [5.204, -4.414, 13.292], [5.204, -1.462, 13.291], [5.204, 1.49, 13.292], [9.709, -11.792, 14.561], [9.709, -8.84, 14.561], [9.709, -5.889, 14.561], [9.709, -2.937, 14.561], [9.709, 0.015, 14.561], [12.95, -11.794, 8.748], [12.95, -8.842, 8.748], [12.95, -5.89, 8.748], [12.95, -2.938, 8.748], [12.95, 0.014, 8.748], [9.708, -11.793, 9.815], [9.708, -8.842, 9.815], [9.708, -5.89, 9.815], [9.708, -2.938, 9.815], [9.708, 0.014, 9.815], [12.949, -10.318, 10.139], [12.949, -7.366, 10.139], [12.949, -4.414, 10.139], [12.949, -1.462, 10.139], [12.949, 1.49, 10.139], [10.993, -10.318, 9.996], [10.993, -7.366, 9.996], [10.993, -4.414, 9.996], [10.993, -1.462, 9.997], [10.993, 1.49, 9.996], [8.425, -10.318, 9.996], [8.425, -7.366, 9.996], [8.425, -4.414, 9.996], [8.425, -1.462, 9.997], [8.425, 1.49, 9.996], [12.95, -11.794, 11.316], [12.95, -8.842, 11.316], [12.95, -5.89, 11.316], [12.95, -2.938, 11.316], [12.95, 0.014, 11.316], [-7.036, -13.668, 29.308], [-4.681, -12.252, 29.115], [-8.519, -11.44, 29.254], [-6.482, -16.213, 29.322], [-10.382, -14.904, 29.385], [-8.292, -20.183, 29.107], [-5.945, -18.762, 29.302], [-9.054, -17.527, 29.38], [-6.833, -22.345, 29.361], [-4.454, -20.987, 29.257], [-6.138, -24.843, 29.36], [-9.719, -23.592, 29.461], [-9.417, -13.128, 31.242], [-6.694, -11.906, 31.395], [-4.041, -10.68, 31.284], [-8.353, -15.567, 31.235], [-5.674, -14.387, 31.447], [-10.025, -19.297, 31.241], [-7.285, -18.035, 31.451], [-4.608, -16.859, 31.232], [-8.921, -21.744, 31.286], [-6.271, -20.519, 31.395], [-7.822, -24.218, 31.34], [-5.139, -22.966, 31.336], [-7.56, -13.752, 33.337], [-4.86, -12.522, 33.337], [-8.64, -11.292, 33.337], [-6.48, -16.211, 33.337], [-10.261, -14.982, 33.337], [-8.1, -19.901, 33.337], [-5.4, -18.671, 33.337], [-9.181, -17.441, 33.337], [-7.02, -22.361, 33.337], [-4.319, -21.131, 33.337], [-5.94, -24.821, 33.337], [-9.721, -23.591, 33.337], [-9.451, -13.137, 35.331], [-6.75, -11.907, 35.331], [-4.049, -10.677, 35.331], [-8.37, -15.596, 35.331], [-5.67, -14.366, 35.331], [-9.991, -19.286, 35.331], [-7.29, -18.056, 35.331], [-4.589, -16.826, 35.331], [-8.911, -21.746, 35.331], [-6.21, -20.516, 35.331], [-7.83, -24.206, 35.331], [-5.13, -22.976, 35.331]]}, "notes_on_the_results": {"warnings": ["The ceramic's top, from which the height is taken, is at its highest O, and 0.39 Å above the bare face's. Of the atoms in its outer 1 Å, 5 of 5 O have risen by 0.18 to 0.39 Å.", "The energies of rutile's (110) slabs swing between odd and even numbers of layers. The work to part is 1.26 J/m² on six layers and 1.42 on seven, and thicker slabs weren't tried under this film.", "By PET-MAD's energies of known phases, these two would react, by 0.38 eV an atom. This is their contact before any new phase has grown."], "why_null": "work_to_part_before_sides_relax_J_per_m2, work_to_part_by_PET_MAD_J_per_m2 and given_back_as_sides_relax_J_per_m2 weren't calculated for the slabs that give the work to part. Values of electron_barrier_with_HSE06_edges_eV and barrier_range_over_the_middle_atoms_eV that aren't known to be sound are left out."}, "run_times": ["search of a film's placings with PET-MAD (138 atoms): 63 s on 16 vCPUs (Intel Xeon).", "r²SCAN+rVV10 relaxation of a slab, 5 runs (48 to 138 atoms): 41 to 651 s each on 16 vCPUs (AMD EPYC).", "r²SCAN+rVV10 relaxation of a joined cell, 2 runs (228 to 258 atoms): 407 to 451 s each on 32 vCPUs (AMD EPYC, Intel Xeon).", "r²SCAN+rVV10 relaxation of a bare slab, 4 runs (180 to 210 atoms): 81 to 384 s each on 32 vCPUs (AMD EPYC, Intel Xeon).", "r²SCAN+rVV10 relaxation of a bare film in the DFT code, 4 runs (48 atoms): 16 to 119 s each on 16 vCPUs (AMD EPYC, Intel Xeon)."]}